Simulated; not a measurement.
{"property": "core-level binding energies and their shifts (XPS)", "surface": "bare β-Ga₂O₃(010)", "species": "What this step leaves on the surface.", "step": "Dissociative adsorption, on bare β-Ga₂O₃(010): TiCl₄ dissociates at its bond to Cl", "equation": "TiCl₄ → TiCl₃* + Cl*", "notation": "A star marks what is bound to the surface.", "molecules": ["TiCl₄, titanium tetrachloride"], "structure_from": "r²SCAN+rVV10 in our DFT code relaxed it, after a search with a learned potential. In that functional the step's energy is -4.51 eV, where a negative one is downhill. That doesn't show that the step occurs, and the product may have lower forms.", "series": ["Core levels after a step on several surfaces: TiCl₄ dissociates at its bond to Cl, changing the surface", "Core levels after a step on bare β-Ga₂O₃(010): MCl₄ dissociates at its bond to Cl, changing the central atom M", "Core levels after a step on bare β-Ga₂O₃(010): TiL₄ dissociates at its bond to L, changing the ligand L"], "slab": "The slab was cut from the bulk crystal, with 6 planes, of which the lowest 2 are held. Its back is bare and relaxed. Here its cell has 48 Ga, 72 O, Ti and 4 Cl in all, on 1.37 nm², which makes 0.73 of the added species per nm². The clean face is metastable, as a rearranged form of a slab of 120 atoms lies about 1.2 eV lower in r²SCAN+rVV10.", "definition": "A binding energy is the energy that takes one electron out of that atom's core shell, with the other electrons relaxed and the nuclei held, as in the main line of an X-ray photoelectron spectrum (XPS). It counts from the clean face's vacuum level, with the substrate's own lines held where they are on the clean face, as spectra are aligned in practice. A measured spectrum counts from the sample's Fermi level, and so lies several eV lower, so it's the distances between the lines here, the substrate's included, that compare with one. A shift is this line less the other, so that a positive one is a higher binding energy. Its initial-state part is the change in the depth of the shell's Kohn–Sham level without a hole, and its final-state part is the rest, which is negative where the hole is better screened. Satellites, multiplets and vibrations are left out.", "method": "Plane-wave PAW DFT in VASP 6.6.1, in r²SCAN, HSE06 and PBEsol, all on that one structure, with a cutoff of 450 eV, real-space projectors, Gaussian smearing of 0.05 eV, the Γ point, and the Coulomb kernel cut off across the vacuum. The PAW files are Ga_d, O, Ti_sv and Cl_GW. Each energy is the difference of two self-consistent total energies, with and without the hole (ΔSCF). The hole is spherical and has no spin, and the rest of the core is frozen. The runs have no spin. The electron leaves the slab. Our own classical correction turns the thin slab, with a hole in every cell, into a thick solid with one hole. It treats the hole as a charge in a layered dielectric (after Komsa and Pasquarello, Phys. Rev. Lett. 110, 095505, 2013), whose permittivity is the slab's own answer to a field in r²SCAN. With a hole the bands' fillings are held, with few or no empty bands, so VASP's warnings of too few bands and of their order are expected. The energy is minimised until a step gains under 3 meV, or for at most 16 steps (twice, if those still gain over 30), in PBEsol from the ground state's orbitals, and then in each other functional from the last one's. That aims at the state which grows out of the ground state, though where the hole pulls an empty level down, electrons can drift into it. Charges are Bader's, from critic2, and count the hole's own. They're only a rough guide to a shift, since a hole makes its atom's basin swell, and the border between two atoms of one element moves easily. So a species' gain of Bader electrons overstates what the hole draws from the slab, most of all where its atom is bonded to the surface. A bond here is a distance within about 0.4 Å of the sum of two covalent radii.", "scale": "The calculation gives only differences, so each functional is made to match one measured line of each element, which no shift depends on: Ti 2p3/2 at 453.8 eV from the Fermi level in titanium (as given by the X-Ray Data Booklet), with HSE06 made to match r²SCAN on TiCl4 gas instead; Cl 2p3/2 at 207.39 eV in HCl gas (as given by Beach, 1985); Ga 2p3/2 at 1116.4 eV from the Fermi level in gallium (as given by the X-Ray Data Booklet), with HSE06 made to match r²SCAN on GaMe3 gas instead; O 1s at 539.9 eV in H2O gas (as given by Ozaki et al., 2016). ", "known_errors": "Our lab check was on OH, water and small molecules on oxides, half of them on TiO₂. r²SCAN missed 14 measured shifts between two lines of one element in one sample by 0.30 eV on average, or 11% of their mean size (HSE06 by 0.31 eV and PBEsol by 0.29 eV), and by 1.1 at most, and had the right sign in 14 of the 14 of 0.2 eV or more. It missed 4 distances between lines of unlike elements by 0.34 eV on average, or 0.16% (HSE06 by 0.26 eV and PBEsol by 0.53 eV), and by 0.5 at most. That met our own marks. It had no case like this one, with such a species on this sort of substrate, so these values' errors may be larger. A transition metal's own line in a compound is less sure: r²SCAN missed 6 measured shifts of Ti, Cr, Fe and Co between gases by 0.45 eV on average, or 18% (HSE06 by 0.30 eV). The scale of Ti and Ga is set in a metallic crystal, and carries over to other materials less well. On such scales r²SCAN's binding energies of gases were off from measurements by -0.1 to +0.1 eV for Sn, -1.2 to -0.3 eV for Ti, -1.1 to -0.3 eV for Cr, +0.3 to +0.4 eV for Fe and +0.2 to +0.9 eV for Co (at most 0.3%), and no other element was tested. A distance between such a line and another element's has that error too, and shifts between like compounds should be surer. On the molecules by which we chose the PAW files, r²SCAN's shifts differed on average from those of all-electron PySCF, whose whole core relaxes, by 0.09 eV for Ti (3%; 3 molecules; 0.10 eV in the final-state part alone), 0.09 eV for Cl (3%; 7 molecules; 0.03 eV in the final-state part alone), 0.04 eV for Ga (2%; 4 molecules; 0.29 eV in the final-state part alone) and 0.03 eV for O (2%; 8 molecules; 0.05 eV in the final-state part alone). In tests on a few insulators and semiconductors, a line moved by 0.03 eV on average and 0.16 at most with the holes twice as far apart, at the same coverage (21 holes, in PBEsol); by 0.03 eV on average and 0.10 at most with a thicker slab (9 holes, in PBEsol); by 0.01 eV on average and 0.08 at most with a finer k-mesh (15 holes, in PBEsol); by 0.03 eV on average and 0.13 at most with a cutoff of 600 eV and exact projectors (9 holes, in r²SCAN). Between our thin slabs of one compound, the distance of the substrate's own lines from each other varies by up to about 0.4 eV (0.7 in SrTiO₃). No shift of a surface species from a free molecule was checked against measurements, and such a one also has the error of the face's vacuum level. The lines are for this coverage, and include the field of the species in the other cells. In three PBEsol tests outside metals, a quarter of the coverage moved a line by 0.14 to 0.37 eV, or 14 to 27% of the species' change to the vacuum level. A line also depends on its structure: bonds 0.02 Å shorter moved one molecule's Hf 4f by 0.22 eV.", "doubts_on_the_structure": ["Each line's atom is described by its bonds in the structure that was used."], "not_calculated": "The lines of 1 further sort of atom in or beside the species.", "substrate": {"about": "Its own lines are of a hole on one atom near the clean slab's middle, which is only 4 Å under its outermost atoms, moved by their initial-state shifts to the mean of that element's atoms there.", "binding_energy_eV": {"Ga 2p3/2": {"r²SCAN": 1123.11, "HSE06": 1123.21, "PBEsol": 1122.89}, "O 1s": {"r²SCAN": 536.34, "HSE06": 536.29, "PBEsol": 536.42}}, "standard_deviation_of_those_atoms'_levels_in_r²SCAN_eV": {"Ga": 0.11, "O": 0.21}, "electronic_permittivity_in_the_slab's_middle_in_r²SCAN": 3.9, "change_of_the_vacuum_level_from_the_clean_face's_in_r²SCAN_eV": 0.03}, "lines": [{"line": "Ti 2p3/2", "atom": "Ti1", "which_is": "Ti in Cl3Ti, bonded to 3 Cl, and to 2 O of the surface", "atoms_like_it_with_itself": 1, "bond_lengths_ang": {"Cl": [2.18, 2.45, 2.58], "surface O": [1.72, 1.88]}, "height_over_the_clean_face's_outermost_heavy_atom_ang": 1.5, "doubt": "Its energy was slow to settle, probably as electrons drifted into a level that the hole pulls down. So every functional's value may include some or all of that transfer, and a measured line may be split, or lie higher. ", "binding_energy_eV": {"r²SCAN": 463.72, "HSE06": 463.97, "PBEsol": 463.32}, "shifts": [{"from": "free TiCl4's Ti bonded to 4 Cl", "eV": {"r²SCAN": -1.24, "HSE06": -0.98, "PBEsol": -1.23}, "initial-state_part_in_r²SCAN_eV": 0.18, "final-state_part_in_r²SCAN_eV": -1.42}], "in_r²SCAN": {"bader_charge_without_and_with_the_hole_e": [2.12, 1.86], "species'_gain_of_bader_electrons_with_the_hole": 0.76, "correction_for_the_hole's_images_already_included_eV": 2.31}}, {"line": "Cl 2p3/2", "atom": "Cl2", "which_is": "Cl, bonded to 2 Ga of the surface", "atoms_like_it_with_itself": 1, "bond_lengths_ang": {"surface Ga": [2.31, 2.38]}, "height_over_the_clean_face's_outermost_heavy_atom_ang": 1.5, "binding_energy_eV": {"r²SCAN": 205.37, "HSE06": 205.39, "PBEsol": 205.34}, "shifts": [{"from": "free TiCl4's Cl bonded to Ti", "eV": {"r²SCAN": -0.66, "HSE06": -0.67, "PBEsol": -0.69}, "initial-state_part_in_r²SCAN_eV": 0.43, "final-state_part_in_r²SCAN_eV": -1.09}], "in_r²SCAN": {"bader_charge_without_and_with_the_hole_e": [-0.55, 0.09], "species'_gain_of_bader_electrons_with_the_hole": 0.31, "correction_for_the_hole's_images_already_included_eV": 2.33}}, {"line": "Cl 2p3/2", "atom": "Cl3", "which_is": "Cl in Cl3Ti, bonded to Ti, and to Ga of the surface", "atoms_like_it_with_itself": 2, "bond_lengths_ang": {"Ti": [2.58], "surface Ga": [2.25]}, "height_over_the_clean_face's_outermost_heavy_atom_ang": 1.9, "binding_energy_eV": {"r²SCAN": 205.18, "HSE06": 205.23, "PBEsol": 205.14}, "shifts": [{"from": "free TiCl4's Cl bonded to Ti", "eV": {"r²SCAN": -0.85, "HSE06": -0.84, "PBEsol": -0.89}, "initial-state_part_in_r²SCAN_eV": 0.17, "final-state_part_in_r²SCAN_eV": -1.02}], "in_r²SCAN": {"bader_charge_without_and_with_the_hole_e": [-0.59, 0.07], "species'_gain_of_bader_electrons_with_the_hole": 0.28, "correction_for_the_hole's_images_already_included_eV": 2.41}}, {"line": "Cl 2p3/2", "atom": "Cl4", "which_is": "Cl in Cl3Ti, bonded to Ti", "atoms_like_it_with_itself": 1, "bond_lengths_ang": {"Ti": [2.18]}, "height_over_the_clean_face's_outermost_heavy_atom_ang": 3.2, "binding_energy_eV": {"r²SCAN": 205.03, "HSE06": 205.11, "PBEsol": 204.99}, "shifts": [{"from": "free TiCl4's Cl bonded to Ti", "eV": {"r²SCAN": -1.0, "HSE06": -0.96, "PBEsol": -1.04}, "initial-state_part_in_r²SCAN_eV": 0.05, "final-state_part_in_r²SCAN_eV": -1.05}], "in_r²SCAN": {"bader_charge_without_and_with_the_hole_e": [-0.5, 0.13], "species'_gain_of_bader_electrons_with_the_hole": 0.33, "correction_for_the_hole's_images_already_included_eV": 2.56}}, {"line": "Ga 2p3/2", "atom": "Ga5", "which_is": "surface Ga bonded to 3 O, and to Cl of the species", "atoms_like_it_with_itself": 2, "bond_lengths_ang": {"O": [1.75, 1.87, 1.91], "species Cl": [2.25]}, "height_over_the_clean_face's_outermost_heavy_atom_ang": 0.1, "binding_energy_eV": {"r²SCAN": 1123.19, "HSE06": 1123.28, "PBEsol": 1122.98}, "shifts": [{"from": "the substrate's own line", "eV": {"r²SCAN": 0.08, "HSE06": 0.07, "PBEsol": 0.08}, "initial-state_part_in_r²SCAN_eV": 0.18, "final-state_part_in_r²SCAN_eV": -0.1}], "in_r²SCAN": {"bader_charge_without_and_with_the_hole_e": [1.8, 2.16], "range_of_the_like_atoms'_initial-state_shifts_from_this_one_eV": [0.0, 0.15], "correction_for_the_hole's_images_already_included_eV": 2.26}}, {"line": "Ga 2p3/2", "atom": "Ga6", "which_is": "surface Ga bonded to 3 O, and to Cl of the species", "atoms_like_it_with_itself": 2, "bond_lengths_ang": {"O": [1.8, 1.83, 1.86], "species Cl": [2.38]}, "height_over_the_clean_face's_outermost_heavy_atom_ang": -0.1, "binding_energy_eV": {"r²SCAN": 1123.74, "HSE06": 1123.86, "PBEsol": 1123.51}, "shifts": [{"from": "the substrate's own line", "eV": {"r²SCAN": 0.64, "HSE06": 0.64, "PBEsol": 0.62}, "initial-state_part_in_r²SCAN_eV": 0.75, "final-state_part_in_r²SCAN_eV": -0.11}], "in_r²SCAN": {"bader_charge_without_and_with_the_hole_e": [1.83, 2.17], "range_of_the_like_atoms'_initial-state_shifts_from_this_one_eV": [0.0, 0.37], "correction_for_the_hole's_images_already_included_eV": 2.22}}, {"line": "O 1s", "atom": "O7", "which_is": "surface O bonded to 2 Ga, and to Ti of the species", "atoms_like_it_with_itself": 1, "bond_lengths_ang": {"Ga": [1.91, 2.04], "species Ti": [1.88]}, "height_over_the_clean_face's_outermost_heavy_atom_ang": 0.1, "binding_energy_eV": {"r²SCAN": 537.22, "HSE06": 537.23, "PBEsol": 537.24}, "shifts": [{"from": "the substrate's own line", "eV": {"r²SCAN": 0.87, "HSE06": 0.94, "PBEsol": 0.81}, "initial-state_part_in_r²SCAN_eV": 1.27, "final-state_part_in_r²SCAN_eV": -0.4}], "in_r²SCAN": {"bader_charge_without_and_with_the_hole_e": [-1.22, -0.78], "correction_for_the_hole's_images_already_included_eV": 2.29}}, {"line": "O 1s", "atom": "O8", "which_is": "surface O bonded to Ga, and to Ti of the species", "atoms_like_it_with_itself": 1, "bond_lengths_ang": {"Ga": [1.82], "species Ti": [1.72]}, "height_over_the_clean_face's_outermost_heavy_atom_ang": 0.8, "binding_energy_eV": {"r²SCAN": 536.75, "HSE06": 536.77, "PBEsol": 536.81}, "shifts": [{"from": "the substrate's own line", "eV": {"r²SCAN": 0.41, "HSE06": 0.48, "PBEsol": 0.39}, "initial-state_part_in_r²SCAN_eV": 0.76, "final-state_part_in_r²SCAN_eV": -0.35}], "in_r²SCAN": {"bader_charge_without_and_with_the_hole_e": [-1.09, -0.69], "correction_for_the_hole's_images_already_included_eV": 2.36}}, {"line": "Ga 2p3/2", "atom": "Ga9", "which_is": "surface Ga bonded to 5 O", "atoms_like_it_with_itself": 1, "bond_lengths_ang": {"O": [1.84, 1.93, 1.95, 2.04, 2.06]}, "height_over_the_clean_face's_outermost_heavy_atom_ang": -1.7, "binding_energy_eV": {"r²SCAN": 1123.88, "HSE06": 1124.04, "PBEsol": 1123.61}, "shifts": [{"from": "the substrate's own line", "eV": {"r²SCAN": 0.77, "HSE06": 0.82, "PBEsol": 0.72}, "initial-state_part_in_r²SCAN_eV": 0.87, "final-state_part_in_r²SCAN_eV": -0.1}], "in_r²SCAN": {"bader_charge_without_and_with_the_hole_e": [1.94, 2.29], "correction_for_the_hole's_images_already_included_eV": 2.14}}], "agreement_of_the_functionals": {"shifts_whose_sign_they_agree_on": 8, "shifts_whose_sign_they_disagree_on": 0, "other_shifts_within_0.1_eV_of_zero_in_one_or_more": 1, "their_mean_span": "0.09 eV, or 12% of the shifts' mean size"}, "clean_face's_top_atoms'_binding_energies_in_r²SCAN_eV": ["O bonded to 2 Ga, 0.0 Å deep: 535.48", "Ga bonded to 3 O, 0.4 Å deep: 1123.61", "O bonded to 3 Ga, 0.0 Å deep: 536.66", "Ga bonded to 4 O, 0.4 Å deep: 1123.31", "Ga bonded to 6 O, 1.5 Å deep: 1123.10", "O bonded to 4 Ga, 1.7 Å deep: 536.50", "Ga bonded to 4 O, 1.5 Å deep: 1122.93", "O bonded to 3 Ga, 1.7 Å deep: 536.18"], "structure": {"about": "In Å, with z along the outward normal. The atoms with lines are numbered, and the rest of the species and the slab's nearest atoms follow.", "cell_ang": [[11.595, 0.0, 0.0], [-2.913, 11.854, 0.0], [0.0, 0.0, 22.0]], "atoms": ["Ti1 0.00 0.00 0.00", "Cl2 4.29 1.79 0.06", "Cl3 -2.19 1.30 0.42", "Cl4 0.88 -0.98 1.74", "Ga5 -3.50 1.33 -1.41", "Ga6 5.59 2.89 -1.59", "O7 1.28 -0.02 -1.38", "O8 -1.11 -1.11 -0.72", "Ga9 0.30 -0.08 -3.17", "Cl 0.73 2.29 0.45", "O -4.49 -0.11 -1.55", "O 4.31 4.16 -1.63", "Ga -1.41 -2.53 -1.82", "O 7.39 3.10 -1.40", "O 1.45 -0.11 -4.62", "O 5.62 1.79 -3.08", "O -2.64 1.75 -3.01", "Ga 3.07 0.64 -1.52", "O 0.03 1.82 -2.99", "O 0.03 -2.00 -3.04", "O -1.20 -0.25 -4.56", "Ga 0.12 3.15 -1.62", "Ga -2.94 3.64 -2.99", "O 2.94 1.75 -2.98", "Ga 0.19 -0.10 -6.08", "O 4.36 -0.61 -1.60", "O 1.55 4.16 -1.77", "Ga -5.63 -0.15 -2.99", "Ga 5.82 2.80 -4.63", "O -2.67 -2.16 -3.15", "Ga -1.51 -2.23 -4.72", "Ga 3.05 0.80 -4.61", "Ga 0.05 2.81 -4.62", "Ga 2.81 3.76 -3.03"]}, "run_times": ["the ground state of a slab in VASP, in PBEsol and then r²SCAN and then HSE06, with its answer to a field (125 atoms): 4,905 s on 16 vCPUs (AMD EPYC).", "a core hole of a slab in VASP, in PBEsol and then r²SCAN and then HSE06, 9 runs (125 atoms): 2,370 to 4,325 s each on 16 vCPUs (AMD EPYC, Intel Xeon)."]}